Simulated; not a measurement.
{"series": "Ions by the loss of X from SnI2X, in the gas", "what_changes": "the ligand X", "about": "These values are gathered from the members' own records, and the series may have further members that aren't given here. A pair of members is compared in the methods that have both. The methods disagree on it if two put it in opposite orders, each by more than any stated margin, and it's otherwise too close to tell if one is within that margin. Signs are counted likewise. A percentage is null where the mean size is within the margin. Agreement between methods doesn't show that they're right.", "quantities": [{"quantity": "the threshold at 0 K of dissociative attachment, with the electron on what is lost, in eV", "methods_and_checks": ["A threshold is the least energy that an electron has to bring for the parts at rest, with no barrier or resonance calculated, and a negative one means that the step gives out energy. Single points in PySCF, in a triple-zeta basis with diffuse functions (quadruple zeta for CCSD(T)), on ωB97X-D3(BJ) structures, with a shared spin–orbit shift and, unless the value is vertical, zero-point energy. A member may never have been made. Each ion has the lowest form that any start reached. Other isomers weren't searched for, and may lie lower. Thresholds of attachment aren't checked against measurements."], "members": [{"member": "e⁻ + SnHI2 → SnI2 + H⁻ (X = H)", "ωB97M-V": 0.49, "PBE0-D3(BJ)": 0.61, "r²SCAN-D4": 0.61, "B2GP-PLYP-D3(BJ)": 0.55, "CCSD(T)": 0.47}, {"member": "e⁻ + SnMeI2 → SnI2 + CH3⁻ (X = Me)", "ωB97M-V": 1.09, "PBE0-D3(BJ)": 1.19, "r²SCAN-D4": 1.16, "B2GP-PLYP-D3(BJ)": 1.04, "CCSD(T)": 1.02}, {"member": "e⁻ + SnFI2 → SnI2 + F⁻ (X = F)", "ωB97M-V": -0.15, "PBE0-D3(BJ)": -0.12, "r²SCAN-D4": 0.04, "B2GP-PLYP-D3(BJ)": -0.29, "CCSD(T)": -0.18}, {"member": "e⁻ + SnClI2 → SnI2 + Cl⁻ (X = Cl)", "ωB97M-V": -1.45, "PBE0-D3(BJ)": -1.35, "r²SCAN-D4": -1.3, "B2GP-PLYP-D3(BJ)": -1.49, "CCSD(T)": -1.47}, {"member": "e⁻ + SnBrI2 → SnI2 + Br⁻ (X = Br)", "ωB97M-V": -1.68, "PBE0-D3(BJ)": -1.57, "r²SCAN-D4": -1.54, "B2GP-PLYP-D3(BJ)": -1.68, "CCSD(T)": -1.72}, {"member": "e⁻ + SnI3 → SnI2 + I⁻ (X = I)", "ωB97M-V": -1.97, "PBE0-D3(BJ)": -1.82, "r²SCAN-D4": -1.83, "B2GP-PLYP-D3(BJ)": -1.88, "CCSD(T)": -1.99}], "agreement": {"margin": 0.05, "all methods": {"on_each_member's_sign": {"agree": 5, "disagree": 0, "too_close_to_tell": 1}, "on_each_pair's_order": {"agree": 15, "disagree": 0}}, "PBE0-D3(BJ) against ωB97M-V": {"on_each_member's_sign": {"agree": 6, "disagree": 0}, "on_each_pair's_order": {"agree": 15, "disagree": 0}, "mean_difference": 0.102, "mean_absolute_difference_as_percent_of_the_mean_size": 8.9, "mean_absolute_difference_in_changes_between_members_as_percent_of_their_mean_size": 2.9}, "r²SCAN-D4 against ωB97M-V": {"on_each_member's_sign": {"agree": 5, "disagree": 0, "too_close_to_tell": 1}, "on_each_pair's_order": {"agree": 15, "disagree": 0}, "mean_difference": 0.135, "mean_absolute_difference_as_percent_of_the_mean_size": 11.9, "mean_absolute_difference_in_changes_between_members_as_percent_of_their_mean_size": 3.0}, "B2GP-PLYP-D3(BJ) against ωB97M-V": {"on_each_member's_sign": {"agree": 6, "disagree": 0}, "on_each_pair's_order": {"agree": 15, "disagree": 0}, "mean_difference": -0.0133, "mean_absolute_difference_as_percent_of_the_mean_size": 5.6, "mean_absolute_difference_in_changes_between_members_as_percent_of_their_mean_size": 6.6}, "CCSD(T) against ωB97M-V": {"on_each_member's_sign": {"agree": 6, "disagree": 0}, "on_each_pair's_order": {"agree": 15, "disagree": 0}, "mean_difference": -0.0333, "mean_absolute_difference_as_percent_of_the_mean_size": 2.9, "mean_absolute_difference_in_changes_between_members_as_percent_of_their_mean_size": 1.4}}}, {"quantity": "the threshold at 0 K of dissociative ionisation, in eV", "methods_and_checks": ["A threshold is the least energy that an electron has to bring for the parts at rest, with no barrier or resonance calculated, and a negative one means that the step gives out energy. Single points in PySCF, in a triple-zeta basis with diffuse functions (quadruple zeta for CCSD(T)), on ωB97X-D3(BJ) structures, with a shared spin–orbit shift and, unless the value is vertical, zero-point energy. A member may never have been made. Each ion has the lowest form that any start reached. Other isomers weren't searched for, and may lie lower. The check that follows covers only the members that are marked as within it. On 16 measured thresholds of dissociative ionisation (of halomethanes, three hydrides and three carbonyls), ωB97M-V is off by a mean of 0.25 eV (2.1%), which passes the limit of 3% that was set beforehand, as do its trends."], "members": [{"member": "e⁻ + SnHI2 → SnI2⁺ (rearranged) + H + 2 e⁻ (X = H)", "note": "SnI2⁺ has 1 new I–I contact at a bonding distance (3.15 Å). So this value isn't comparable with an intact ion's.", "ωB97M-V": 9.99, "PBE0-D3(BJ)": 9.82, "r²SCAN-D4": 9.94, "B2GP-PLYP-D3(BJ)": 9.71, "CCSD(T)": 9.95}, {"member": "e⁻ + SnMeI2 → SnI2⁺ (rearranged) + CH3 + 2 e⁻ (X = Me)", "note": "SnI2⁺ has 1 new I–I contact at a bonding distance (3.15 Å). So this value isn't comparable with an intact ion's.", "ωB97M-V": 9.88, "PBE0-D3(BJ)": 9.75, "r²SCAN-D4": 9.68, "B2GP-PLYP-D3(BJ)": 9.65, "CCSD(T)": 9.83}, {"member": "e⁻ + SnFI2 → SnI2⁺ (rearranged) + F + 2 e⁻ (X = F)", "note": "SnI2⁺ has 1 new I–I contact at a bonding distance (3.15 Å). So this value isn't comparable with an intact ion's.", "ωB97M-V": 11.93, "PBE0-D3(BJ)": 11.73, "r²SCAN-D4": 11.98, "B2GP-PLYP-D3(BJ)": 11.71, "CCSD(T)": 11.91}, {"member": "e⁻ + SnClI2 → SnI2⁺ (rearranged) + Cl + 2 e⁻ (X = Cl)", "note": "SnI2⁺ has 1 new I–I contact at a bonding distance (3.15 Å). So this value isn't comparable with an intact ion's.", "ωB97M-V": 10.88, "PBE0-D3(BJ)": 10.8, "r²SCAN-D4": 10.92, "B2GP-PLYP-D3(BJ)": 10.67, "CCSD(T)": 10.81}, {"member": "e⁻ + SnBrI2 → SnI2⁺ (rearranged) + Br + 2 e⁻ (X = Br)", "note": "SnI2⁺ has 1 new I–I contact at a bonding distance (3.15 Å). So this value isn't comparable with an intact ion's.", "ωB97M-V": 10.29, "PBE0-D3(BJ)": 10.32, "r²SCAN-D4": 10.44, "B2GP-PLYP-D3(BJ)": 10.21, "CCSD(T)": 10.29}, {"member": "e⁻ + SnI3 → SnI2⁺ (rearranged) + I + 2 e⁻ (X = I)", "note": "SnI2⁺ has 1 new I–I contact at a bonding distance (3.15 Å). So this value isn't comparable with an intact ion's.", "ωB97M-V": 9.7, "PBE0-D3(BJ)": 9.78, "r²SCAN-D4": 9.83, "B2GP-PLYP-D3(BJ)": 9.68, "CCSD(T)": 9.7}], "agreement": {"margin": 0.05, "all methods": {"on_each_member's_sign": {"agree": 6, "disagree": 0}, "on_each_pair's_order": {"agree": 13, "disagree": 1, "too_close_to_tell": 1}}, "PBE0-D3(BJ) against ωB97M-V": {"on_each_member's_sign": {"agree": 6, "disagree": 0}, "on_each_pair's_order": {"agree": 13, "disagree": 0, "too_close_to_tell": 2}, "mean_difference": -0.0783, "mean_absolute_difference_as_percent_of_the_mean_size": 1.1, "mean_absolute_difference_in_changes_between_members_as_percent_of_their_mean_size": 14.2}, "r²SCAN-D4 against ωB97M-V": {"on_each_member's_sign": {"agree": 6, "disagree": 0}, "on_each_pair's_order": {"agree": 14, "disagree": 1}, "mean_difference": 0.02, "mean_absolute_difference_as_percent_of_the_mean_size": 1.0, "mean_absolute_difference_in_changes_between_members_as_percent_of_their_mean_size": 15.9}, "B2GP-PLYP-D3(BJ) against ωB97M-V": {"on_each_member's_sign": {"agree": 6, "disagree": 0}, "on_each_pair's_order": {"agree": 13, "disagree": 0, "too_close_to_tell": 2}, "mean_difference": -0.173, "mean_absolute_difference_as_percent_of_the_mean_size": 1.7, "mean_absolute_difference_in_changes_between_members_as_percent_of_their_mean_size": 12.2}, "CCSD(T) against ωB97M-V": {"on_each_member's_sign": {"agree": 6, "disagree": 0}, "on_each_pair's_order": {"agree": 15, "disagree": 0}, "mean_difference": -0.03, "mean_absolute_difference_as_percent_of_the_mean_size": 0.3, "mean_absolute_difference_in_changes_between_members_as_percent_of_their_mean_size": 3.6}}}, {"quantity": "the threshold at 0 K of dissociative attachment, with the electron on what remains, in eV", "methods_and_checks": ["A threshold is the least energy that an electron has to bring for the parts at rest, with no barrier or resonance calculated, and a negative one means that the step gives out energy. Single points in PySCF, in a triple-zeta basis with diffuse functions (quadruple zeta for CCSD(T)), on ωB97X-D3(BJ) structures, with a shared spin–orbit shift and, unless the value is vertical, zero-point energy. A member may never have been made. Each ion has the lowest form that any start reached. Other isomers weren't searched for, and may lie lower. Thresholds of attachment aren't checked against measurements."], "members": [{"member": "e⁻ + SnHI2 → SnI2⁻ + H (X = H)", "ωB97M-V": -0.69, "PBE0-D3(BJ)": -0.72, "r²SCAN-D4": -0.66, "B2GP-PLYP-D3(BJ)": -0.78, "CCSD(T)": -0.72}, {"member": "e⁻ + SnMeI2 → SnI2⁻ + CH3 (X = Me)", "ωB97M-V": -0.8, "PBE0-D3(BJ)": -0.79, "r²SCAN-D4": -0.92, "B2GP-PLYP-D3(BJ)": -0.85, "CCSD(T)": -0.84}, {"member": "e⁻ + SnFI2 → SnI2⁻ + F (X = F)", "ωB97M-V": 1.24, "PBE0-D3(BJ)": 1.19, "r²SCAN-D4": 1.38, "B2GP-PLYP-D3(BJ)": 1.22, "CCSD(T)": 1.25}, {"member": "e⁻ + SnClI2 → SnI2⁻ + Cl (X = Cl)", "ωB97M-V": 0.19, "PBE0-D3(BJ)": 0.26, "r²SCAN-D4": 0.32, "B2GP-PLYP-D3(BJ)": 0.17, "CCSD(T)": 0.14}, {"member": "e⁻ + SnBrI2 → SnI2⁻ + Br (X = Br)", "ωB97M-V": -0.4, "PBE0-D3(BJ)": -0.21, "r²SCAN-D4": -0.16, "B2GP-PLYP-D3(BJ)": -0.29, "CCSD(T)": -0.37}, {"member": "e⁻ + SnI3 → SnI2⁻ + I (X = I)", "ωB97M-V": -0.99, "PBE0-D3(BJ)": -0.76, "r²SCAN-D4": -0.77, "B2GP-PLYP-D3(BJ)": -0.81, "CCSD(T)": -0.96}], "agreement": {"margin": 0.05, "all methods": {"on_each_member's_sign": {"agree": 6, "disagree": 0}, "on_each_pair's_order": {"agree": 13, "disagree": 1, "too_close_to_tell": 1}}, "PBE0-D3(BJ) against ωB97M-V": {"on_each_member's_sign": {"agree": 6, "disagree": 0}, "on_each_pair's_order": {"agree": 13, "disagree": 0, "too_close_to_tell": 2}, "mean_difference": 0.07, "mean_absolute_difference_as_percent_of_the_mean_size": 13.5, "mean_absolute_difference_in_changes_between_members_as_percent_of_their_mean_size": 14.7}, "r²SCAN-D4 against ωB97M-V": {"on_each_member's_sign": {"agree": 6, "disagree": 0}, "on_each_pair's_order": {"agree": 14, "disagree": 1}, "mean_difference": 0.107, "mean_absolute_difference_as_percent_of_the_mean_size": 20.4, "mean_absolute_difference_in_changes_between_members_as_percent_of_their_mean_size": 16.5}, "B2GP-PLYP-D3(BJ) against ωB97M-V": {"on_each_member's_sign": {"agree": 6, "disagree": 0}, "on_each_pair's_order": {"agree": 13, "disagree": 0, "too_close_to_tell": 2}, "mean_difference": 0.0183, "mean_absolute_difference_as_percent_of_the_mean_size": 10.9, "mean_absolute_difference_in_changes_between_members_as_percent_of_their_mean_size": 12.7}, "CCSD(T) against ωB97M-V": {"on_each_member's_sign": {"agree": 6, "disagree": 0}, "on_each_pair's_order": {"agree": 15, "disagree": 0}, "mean_difference": -0.00833, "mean_absolute_difference_as_percent_of_the_mean_size": 4.4, "mean_absolute_difference_in_changes_between_members_as_percent_of_their_mean_size": 4.5}}}]}